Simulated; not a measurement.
{"formula": "Cs4U3NpS12", "space_group": "Im-3m", "property": "electric field gradients and quadrupole couplings", "method": {"name": "r²SCAN+rVV10", "program": "dft", "known_error": "In our tests on 74 crystals, none a known magnet or with a U, 83 quadrupole couplings lay typically 10% from the measured ones, but small ones can be far off, and in four salts with nearly degenerate d orbitals Fe's Mössbauer splittings were mostly 1.6 to 3 times too large."}, "notes": ["The gradients are for atoms at rest. Vzz is the tensor's principal value of largest size. A coupling is the size of eQVzz/h, for the isotope's tabulated quadrupole moment Q (Stone, IAEA, INDC(NDS)-0833, 2021). A site's number counts its element's sites in the structure's order.", "Spin–orbit coupling is left out, which can move the gradients at and beside U and Np. In our tests it moved some heavy elements' by next to nothing, and Bi's in Bi₂Se₃ by over half.", "The remaining notes are on the crystal's structure and ground state.", "A partly filled 5f shell has several states in r²SCAN, and a calculation can end in one that is up to 0.1 eV per atom above the lowest, with another gap and another ranking of the magnetic orders.", "The ground state's moments on uranium and neptunium are the spins alone, without the orbital moments that spin–orbit coupling brings. The real moments on uranium and neptunium, and their order, may be quite different, or they may vanish.", "r²SCAN puts the filled 5f levels of uranium and neptunium too high and the empty ones too low, so the real gap may be much wider than r²SCAN's.", "The ground state's two gaps alone don't show whether spin–orbit coupling has inverted the bands.", "With spin–orbit coupling a gap in r²SCAN+rVV10 is usually too narrow, unless the bands are inverted, so it needn't be nearer the real one than the gap without.", "r²SCAN+rVV10 can choose the wrong magnetic order, or give one to a crystal that really has none."], "caution": "Some of these results are doubtful; see the notes after them.", "values": {"sites": {"Cs": {"Vzz_1e21_V_per_m2": 0.53, "asymmetry": 0.46, "isotope": "133Cs", "quadrupole_coupling_size_MHz": 0.044, "highest_NQR_line_MHz": 0.009}, "U": {"Vzz_1e21_V_per_m2": null}, "Np": {"Vzz_1e21_V_per_m2": null}, "S1": {"Vzz_1e21_V_per_m2": 0.7, "asymmetry": 0.32, "Vzz_axis": "along ⟨100⟩ (towards a neighbouring U)", "isotope": "33S", "quadrupole_coupling_size_MHz": 1.18, "highest_NQR_line_MHz": 0.598}, "S2": {"Vzz_1e21_V_per_m2": -0.3, "asymmetry": 0.86, "Vzz_axis": "along ⟨100⟩", "isotope": "33S", "quadrupole_coupling_size_MHz": 0.508, "highest_NQR_line_MHz": 0.284}}}, "structure": {"cell": {"a": 10.444}, "sites": [["Cs", "8c", 0.25, 0.25, 0.25], ["U", "6b", 0, 0.5, 0.5], ["Np", "2a", 0, 0, 0], ["S", "12d", 0.25, 0, 0.5], ["S", "12e", 0.2555, 0, 0]], "relaxed_in": "r²SCAN+rVV10", "starting_structure": "a calculated one from the Alexandria database"}, "ground_state": {"method": "r²SCAN+rVV10", "program": "dft", "energy_above_hull_meV_per_atom": 0, "magnetic_order": "ferrimagnetic", "kind_of_order_is_decided_in_this_method": false}, "notes_on_the_results": {"notes": ["In 10²¹ V/m², Vzz comes out as +11.2 (asymmetry 0.72) at U and +6.92 (asymmetry 0.00) at Np. That isn't given as a value, since the f shell may be partly filled, and this calculation can't be relied on for which of its orbitals are filled.", "By Löwdin's projections, S1's p orbital along the axis of Vzz holds 1.40 electrons, and the two across it 1.51 each on average; S2's p orbital along the axis of Vzz holds 1.53 electrons, and the two across it 1.47 each on average. These counts move charge from anions to cations, so they compare only between sites with like neighbours, and to about 0.03 electron. In our tests an imbalance of under 0.2 electron followed the gradient poorly.", "The gradients are those of the magnetic state, whose order, uneven filling of the orbitals or slight distortion can give a site a gradient or an asymmetry that the structure's symmetry forbids. Where it makes a site's atoms differ, the largest is given. Vzz runs from +0.22 to +0.70 at S1, from −0.30 to +0.28 at S2 and from −4.9 to +11.2 at U. An NQR line leaves out the hyperfine field of that order, which would split it.", "Where the asymmetry is near 1, Vzz's sign and axis say little.", "The remaining notes are on the crystal's structure and ground state.", "The magnetic order is undecided, since the lowest states are too close to rank with confidence.", "A distortion to a lower symmetry shifts atoms by up to 0.05 Å, which is averaged out in the structure that is given."]}, "run_times": {"this_property": ["r²SCAN+rVV10 single point with electric field gradients (20 atoms, 4×4×4 k-mesh, spin-polarised): 39 s on 16 vCPUs (AMD EPYC).", "r²SCAN+rVV10 single point (20 atoms, 4×4×4 k-mesh, spin-polarised): 93 s on 16 vCPUs (Intel Xeon).", "Together these used 35 vCPU-minutes."]}}